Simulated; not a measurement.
{"material": "amorphous Si₄₀B₃₄Al₂₆ oxide", "family": "silicate glasses and oxynitrides", "design": {"base": "Si", "second": "B", "second_percent": 34, "third": "Al", "third_percent": 26, "fourth": null, "fourth_percent": 0, "nitrogen": 0}, "nominal_atomic_percent": {"Al": 9.63, "B": 12.59, "O": 62.96, "Si": 14.81}, "method": "One cell of this glass, which learned potentials quenched from the melt and DFT then relaxed. One cell's values scatter about the glass's. Springs kept the hot anions from pairing. So fast a quench leaves more disorder than a real glass has, and the composition may really crystallise or unmix. VASP then calculated the cells in r²SCAN+rVV10 at one k-point, without spin. A cell counts as relaxed if no force is over 0.15 eV/Å. A learned potential proposes how the ions follow a strain or a field, and directions in which it slides are pinned. That can leave one cell's modulus a fifth too high. The moduli are Voigt's averages, an upper bound. Neighbours are counted within 1.32 times the cation's usual distance to its three nearest anions, and their means are over the cations. The mean bond length averages each kind of bond's median. The formation energy is from the elements' crystals and molecules, whose runs had their own cutoff and k-meshes, with no correction. The electrons' responses are plain r²SCAN's. The spectrum is of independent electrons on a finer mesh, with the empty bands raised by HSE06's shift. Tauc's line is fitted where α is 30,000 to 200,000 per cm, and no gap is given where it ends well below the cells' lowest transitions. The index is at 633 nm, from ε∞ in a finite field, with that spectrum's dispersion.", "check_against_measurements": {"summary": "Against measurements on dense films and bulk glasses of oxides and oxynitrides, this method's mean error, and its root-mean-square error in a change, were: density 1% low and 5% (45 cases); Young's modulus 18% low and 21% (29 cases); index 1% high and 3% (34 cases); dielectric constant κ 3% low and 37% (76 cases); Tauc gap 13% low and 23% (31 cases, and 1 with no value). Over amorphous materials of all sorts, they were 1% high and 2% for 50 bond lengths, and 1% high and 13% for 53 coordination numbers. No formation energy or thermal conductivity was compared.", "properties": {"density": {"bar": "met", "least_change_taken_as_resolved": "12%"}, "Young's modulus": {"bar": "missed, with an error in a change of 21% (23% among films), against a bar of 11% and 64% for predicting no change", "least_change_taken_as_resolved": "26%"}, "refractive index": {"bar": "missed, with an error in a change of 4.1% among films, against a bar of 3.5% and 19% for predicting no change", "least_change_taken_as_resolved": "7%"}, "dielectric constant κ": {"bar": "missed, with an error in a change of 37% (45% among films), against a bar of 15% and 90% for predicting no change", "least_change_taken_as_resolved": "57%"}, "Tauc gap": {"bar": "missed, with an error in a change of 23%, against a bar of 9% and 39% for predicting no change", "least_change_taken_as_resolved": "26%"}, "mean bond length": {"bar": "missed, with an error in a change of 2.7% among films, against a bar of 2% and 22% for predicting no change", "least_change_taken_as_resolved": "4%"}, "mean coordination number": {"bar": "missed, with an error in a change of 13% (15% among films), against a bar of 10% and 69% for predicting no change", "least_change_taken_as_resolved": "17%"}}}, "atoms_in_the_cell": {"Al": 10, "B": 12, "O": 63, "Si": 15}, "density_g_per_cm3": 2.232, "youngs_modulus_gpa": 56.798, "mean_coordination": 3.703, "mean_bond_length_angstrom": 1.59, "formation_energy_ev_per_atom": -2.832, "bulk_modulus_gpa": 34.19, "shear_modulus_gpa": 23.218, "failures": [], "structure_from_the_learned_potential": {"cubic_cell_side_angstrom": 11.107, "positions_angstrom": {"Al": [[3.531, 9.76, 6.477], [3.705, 5.219, 3.764], [10.219, 10.759, 9.454], [5.648, 1.306, 0.946], [2.755, 0.405, 0.67], [7.937, 7.836, 1.05], [7.223, 9.86, 3.345], [10.405, 4.117, 1.274], [5.682, 2.989, 3.733], [3.645, 2.587, 10.422]], "B": [[0.843, 1.422, 3.585], [5.498, 7.3, 0.675], [2.714, 10.764, 3.801], [7.573, 9.347, 5.504], [6.218, 9.296, 7.409], [6.593, 9.032, 9.916], [8.924, 1.401, 7.885], [6.038, 4.969, 8.03], [10.088, 7.82, 8.529], [3.692, 2.809, 2.022], [0.263, 10.939, 1.74], [4.79, 4.596, 6.02]], "O": [[1.111, 11.012, 0.696], [0.321, 2.505, 4.248], [7.099, 10.217, 10.348], [2.052, 0.871, 3.913], [2.808, 10.971, 7.502], [0.233, 4.497, 8.697], [6.692, 6.734, 1.642], [4.765, 6.296, 0.09], [9.085, 0.122, 8.252], [3.354, 4.249, 10.07], [5.853, 4.725, 9.346], [5.505, 4.123, 7.064], [4.53, 10.943, 0.741], [9.544, 2.443, 8.57], [9.563, 3.278, 2.468], [3.473, 4.013, 2.477], [2.122, 5.822, 3.968], [4.749, 8.341, 1.289], [7.625, 8.545, 4.432], [10.839, 6.978, 7.777], [9.942, 3.871, 10.777], [6.479, 1.913, 4.76], [0.464, 5.166, 1.911], [3.017, 10.321, 2.457], [5.117, 6.219, 3.528], [7.576, 10.705, 4.999], [10.738, 8.844, 9.282], [2.888, 0.967, 9.984], [1.447, 6.844, 9.551], [10.593, 5.837, 4.302], [0.094, 0.931, 2.556], [6.723, 6.082, 7.611], [5.284, 2.278, 10.732], [5.259, 9.824, 6.673], [9.058, 1.429, 4.34], [7.288, 0.845, 1.256], [3.141, 10.057, 4.809], [4.822, 2.047, 2.443], [10.67, 9.819, 2.099], [3.064, 8.128, 6.872], [0.565, 7.603, 2.864], [6.512, 4.14, 2.751], [4.577, 3.919, 4.837], [2.923, 2.183, 1.034], [8.86, 6.212, 6.223], [8.095, 1.676, 6.822], [9.144, 3.886, 4.994], [8.799, 4.962, 8.623], [5.584, 10.176, 3.051], [7.456, 9.058, 6.813], [0.595, 0.324, 8.969], [1.982, 5.714, 7.22], [6.047, 8.862, 8.716], [8.761, 7.592, 8.586], [9.482, 10.903, 11.031], [4.063, 6.397, 8.637], [4.194, 5.832, 6.026], [7.892, 9.527, 1.691], [2.244, 9.503, 9.62], [6.666, 7.955, 10.842], [9.61, 7.532, 1.088], [7.956, 5.979, 3.767], [0.934, 8.311, 0.443]], "Si": [[6.539, 5.722, 2.998], [7.787, 1.239, 5.314], [0.716, 6.037, 3.265], [0.861, 5.926, 8.323], [10.952, 8.29, 1.625], [4.522, 9.786, 1.945], [9.113, 5.504, 4.801], [4.458, 5.41, 9.874], [8.318, 6.216, 7.728], [3.342, 6.617, 7.196], [1.178, 8.369, 9.994], [8.008, 10.751, 0.495], [9.89, 3.899, 9.173], [2.129, 11.025, 8.919], [9.824, 2.806, 3.973]]}}, "structure_relaxed_by_dft": {"cubic_cell_side_angstrom": 11.08, "positions_angstrom": {"Al": [[3.527, 9.721, 6.418], [3.706, 5.189, 3.774], [10.212, 10.738, 9.448], [5.643, 1.299, 0.932], [2.747, 0.392, 0.648], [7.935, 7.795, 1.046], [7.201, 9.826, 3.337], [10.354, 4.145, 1.29], [5.671, 2.946, 3.719], [3.637, 2.571, 10.375]], "B": [[0.837, 1.447, 3.55], [5.495, 7.268, 0.674], [2.698, 10.742, 3.763], [7.539, 9.283, 5.488], [6.194, 9.264, 7.388], [6.575, 9.006, 9.897], [8.87, 1.389, 7.903], [6.037, 4.966, 8.013], [10.065, 7.822, 8.519], [3.682, 2.796, 2.011], [0.247, 10.938, 1.706], [4.801, 4.557, 6.007]], "O": [[1.094, 11.007, 0.658], [0.329, 2.535, 4.219], [7.105, 10.179, 10.338], [2.035, 0.873, 3.889], [2.82, 10.931, 7.447], [0.187, 4.492, 8.665], [6.686, 6.695, 1.636], [4.745, 6.269, 0.099], [9.044, 0.108, 8.272], [3.324, 4.231, 10.027], [5.83, 4.718, 9.327], [5.552, 4.105, 7.034], [4.535, 10.91, 0.703], [9.472, 2.437, 8.598], [9.507, 3.311, 2.484], [3.466, 3.997, 2.477], [2.131, 5.8, 3.989], [4.75, 8.313, 1.299], [7.536, 8.48, 4.409], [10.812, 6.985, 7.757], [9.88, 3.925, 10.771], [6.471, 1.86, 4.728], [0.461, 5.166, 1.93], [3.003, 10.318, 2.405], [5.112, 6.199, 3.537], [7.612, 10.645, 4.976], [10.72, 8.832, 9.288], [2.893, 0.956, 9.934], [1.435, 6.819, 9.535], [10.576, 5.85, 4.322], [0.085, 0.966, 2.516], [6.677, 6.114, 7.61], [5.277, 2.279, 10.698], [5.251, 9.79, 6.624], [9.06, 1.433, 4.346], [7.276, 0.841, 1.266], [3.12, 10.009, 4.754], [4.815, 2.024, 2.423], [10.659, 9.805, 2.099], [3.052, 8.096, 6.824], [0.586, 7.603, 2.887], [6.487, 4.114, 2.747], [4.576, 3.874, 4.824], [2.921, 2.167, 1.014], [8.817, 6.241, 6.216], [8.066, 1.653, 6.815], [9.134, 3.892, 5.028], [8.734, 4.966, 8.598], [5.572, 10.185, 3.03], [7.439, 9.008, 6.803], [0.601, 0.313, 8.905], [1.965, 5.686, 7.202], [6.008, 8.866, 8.703], [8.737, 7.597, 8.592], [9.484, 10.886, 11.028], [4.041, 6.387, 8.613], [4.176, 5.779, 6.012], [7.882, 9.488, 1.696], [2.26, 9.475, 9.584], [6.652, 7.923, 10.819], [9.612, 7.507, 1.085], [7.953, 5.953, 3.749], [0.973, 8.297, 0.461]], "Si": [[6.53, 5.699, 2.996], [7.782, 1.208, 5.306], [0.729, 6.035, 3.285], [0.843, 5.91, 8.3], [10.951, 8.275, 1.635], [4.519, 9.769, 1.923], [9.097, 5.51, 4.813], [4.431, 5.396, 9.851], [8.272, 6.239, 7.72], [3.326, 6.588, 7.166], [1.187, 8.35, 9.978], [8.007, 10.721, 0.509], [9.819, 3.904, 9.164], [2.14, 10.994, 8.864], [9.798, 2.825, 3.983]]}}, "run_times": ["melt and quench on the learned potential PET-MAD-S 1.6 (with VASP's single points, to correct its pressure), 5 runs (97 to 100 atoms): 6,569 to 6,864 s each on 4 vCPUs (AMD EPYC).", "r²SCAN+rVV10 relaxation in VASP, 6 runs (97 to 100 atoms): 281 to 772 s each on 16 vCPUs (AMD EPYC, Intel Xeon).", "r²SCAN response to a field in VASP, 4 runs (97 to 100 atoms): 656 to 1,425 s each on 16 vCPUs (AMD EPYC, Intel Xeon).", "r²SCAN response to a field in VASP (again, by damped steps, as the Born charges had missed their sum rule), 2 runs (100 atoms): 1,183 to 1,751 s each on 16 vCPUs (AMD EPYC, Intel Xeon).", "r²SCAN+rVV10 force constants in VASP, 4 runs (97 to 100 atoms): 371 to 687 s each on 16 vCPUs (AMD EPYC, Intel Xeon).", "r²SCAN+rVV10 elastic constants in VASP, 6 runs (97 to 100 atoms): 730 to 1,445 s each on 16 vCPUs (AMD EPYC, Intel Xeon).", "HSE06 levels in VASP, 4 runs (97 to 100 atoms): 121 to 196 s each on 16 vCPUs (AMD EPYC, Intel Xeon).", "r²SCAN optical spectrum in VASP, 4 runs (97 to 100 atoms): 513 to 1,190 s each on 16 vCPUs (AMD EPYC).", "melt and quench on the learned potential PET-MAD-S 1.6 (97 atoms): 5,557 s on 4 vCPUs (AMD EPYC)."]}